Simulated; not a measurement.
{"formula": "Fe4Al13", "space_group": "C2/m", "property": "a calculation that gave no result", "of": "relaxed structure and ground state", "method": {"name": "HSE06+D3", "program": "dft", "in_general": "The crystal is relaxed with density functional theory in a plane-wave PAW code, using HSE06+D3, with spin. That is HSE06, a hybrid functional with a quarter of exact exchange at short range, with the D3(BJ) correction for dispersion forces. DFT starts from a learned potential's guess (PET-MAD or PET-OMat) where that lies near the starting structure, and from the starting structure too where the guess goes far. A few collinear magnetic orders are tried wherever a moment survives, and the relaxation keeps the starting symmetry unless such an order lowers it. All this is at 0 K, for perfectly ordered crystals, without zero-point energy, spin–orbit coupling or a Hubbard U. Here r²SCAN+rVV10 relaxes each crystal first and searches its magnetic orders. HSE06+D3 then relaxes it again on a coarser k-mesh, and its energy is corrected to the usual mesh by the change that r²SCAN+rVV10 shows between the two. That leaves an error of about 2 meV per atom in an insulator, and up to 20 in a metal. Where both functionals give a crystal no moments and a gap of over 0.15 eV, and r²SCAN+rVV10 shows that the coarser mesh displaces its structure, that is corrected in the same way. D3's coefficients go by a smooth count of each atom's neighbours, in which each is weighed by its distance against the two covalent radii. That can be far from the usual coordination number, which therefore doesn't show whether they are steady. In many salts of Tl⁺, In⁺, Ge²⁺ and Mo⁶⁺ the count falls enough, as the cell swells, for the coefficients to grow. That can give a false, swollen minimum, as in rock-salt TlCl, where Tl's six bonds count as fewer than three. Its volume comes out 19% above r²SCAN+rVV10's. A ground state's report says so where that may have happened."}, "notes": ["Its times may leave out other runs that it had begun."], "structure": {"relaxed_in": null, "starting_structure": "a calculated one from the Materials Project", "before_relaxation": {"space_group": "C2/m", "cell": {"a": 15.302, "b": 7.987, "c": 12.301, "beta": 107.75}, "sites": [["Fe", "4i", 0.0967, 0, 0.5145], ["Fe", "4i", 0.0979, 0, 0.8763], ["Fe", "4i", 0.4092, 0, 0.5121], ["Fe", "4i", 0.4154, 0, 0.118], ["Fe", "8j", 0.1806, 0.2944, 0.2231], ["Al", "2a", 0, 0, 0], ["Al", "4h", 0, 0.251, 0.5], ["Al", "4i", 0.0206, 0, 0.6709], ["Al", "4i", 0.1748, 0, 0.2184], ["Al", "4i", 0.1942, 0, 0.7283], ["Al", "4i", 0.2599, 0, 0.544], ["Al", "4i", 0.263, 0, 0.9627], ["Al", "4i", 0.4147, 0, 0.7135], ["Al", "4i", 0.426, 0, 0.9202], ["Al", "4i", 0.434, 0, 0.3266], ["Al", "8j", 0.0072, 0.2342, 0.1689], ["Al", "8j", 0.1318, 0.2133, 0.3906], ["Al", "8j", 0.1376, 0.2186, 0.0223], ["Al", "8j", 0.1778, 0.2797, 0.8352], ["Al", "8j", 0.1853, 0.2827, 0.6111]]}}, "notes_on_the_results": {"notes": ["The electrons did not reach self-consistency."]}, "run_times": {"this_calculation": ["The learned potential PET-OMat, first guess at the structure, which DFT may not use (51 atoms): 12 s on 4 vCPUs (AMD EPYC).", "r²SCAN+rVV10 single point, 11 runs (51 atoms): from 22 s (64 k-points, light settings) to 3.4 min (144 k-points, spin-polarised) on 16 vCPUs, summing to 13 min.", "r²SCAN+rVV10 relaxation, 2 runs (51 atoms, spin-polarised): 1.7 min (64 k-points, 7 steps) and 2.2 min (72 k-points, 5 steps) on 16 vCPUs (AMD EPYC).", "r²SCAN+rVV10 single point, with its SCF unconverged (51 atoms, 64 k-points, spin-polarised, light settings): 16 min on 16 vCPUs (AMD EPYC).", "r²SCAN+rVV10 single point (51 atoms, 64 k-points, spin-polarised, light settings): 11 min on 32 vCPUs (Intel Xeon).", "r²SCAN+rVV10 single point, 14 runs (51 atoms, spin-polarised, light settings): from 1.9 min to 13 min (both of those: 64 k-points) on 16 vCPUs, summing to 1.8 h.", "r²SCAN+rVV10 relaxation, with its SCF unconverged (51 atoms, 72 k-points, spin-polarised): 10 min on 16 vCPUs (AMD EPYC).", "r²SCAN+rVV10 relaxation (51 atoms, 72 k-points, spin-polarised, 3 steps): 13 min on 32 vCPUs (AMD EPYC).", "HSE06+D3 single point, 5 runs (51 atoms, 9 k-points, spin-polarised): 14 to 52 min each on 16 vCPUs (AMD EPYC), summing to 2.8 h.", "HSE06+D3 single point, with its SCF unconverged, 2 runs (51 atoms, 9 k-points, spin-polarised): 2.9 to 5.4 min each on 16 vCPUs (AMD EPYC).", "HSE06+D3 relaxation, with its SCF unconverged, 2 runs (51 atoms, 9 k-points, spin-polarised): 2.3 to 4.7 min each on 16 vCPUs (AMD EPYC).", "Together these used 102 vCPU-hours."]}}